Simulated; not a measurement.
{"material": "amorphous SiO₂/largely crystalline HfO₂ with an oxide layer of Ta, at 3.6×10¹⁴ cations/cm²", "family": "thinner and thicker dipole layers between amorphous silica and largely crystalline hafnia", "design": {"dopant": "Ta", "codopant": null, "share": 50, "cations": 4}, "added_cations_1e14_per_cm2": {"Ta": 3.63}, "method": "Learned potentials made this structure. NEP89 quenched the two films, and PET-MAD relaxed them, and then, with every mass set to 25 u, melted the middle of the stack at 5000 K, held it at 3200 K for 4.5 ps, cooled it to 1400 K in 9 ps and then to 100 K, and relaxed it. r²SCAN at 500 eV (PAW, Γ point, dipole correction) then relaxed it for up to 12 steps, towards 0.12 eV/Å. Atoms tagged 0 stayed where the potentials put them, and those tagged 2 moved as one body. The undoped stacks' and crystalline oxides' values were calculated beforehand in the DFT code, with the same PAW files. A threshold shift is the vacuum step of a blank, which is the same stack with a layer of HfO₂, less this stack's. The blank's layer has as many cations as this one. What HSE06 adds to the blank is taken from a blank with eight. No cell was tested for whether bonds still join the silica to the hafnia.", "check_against_measurements": "At this dose the method failed its check. With La, Al and Y, mean shifts from the blank were 0.165 V off, where predicting no shift gives 0.166, though the three came out in the measured order. From the stack with no layer, which wasn't the check's zero, they were 0.05 V off. The measured values were interpolated or scaled from other doses, and the other elements and quantities are unchecked at this one. Measured with Ta alone, in other stacks: about +0.1 V from a cap of unknown dose (Sato et al., VLSI Symposium 2008).", "limits": "There is no silicon channel, gate metal or fixed charge, and the layer was put at the interface by hand. The potentials have no explicit long-range electrostatics. PET-MAD's energies favour large dipoles more than r²SCAN's do, so it probably exaggerates differences between layers. The slab's free faces can set its gap. The melt's height is fixed by an assumed volume for each oxide, which the added thickness mostly repeats.", "note": "This is one small glass. Its step scatters from glass to glass by 0.6 to 1.2 V, depending on the layer, so only the mean of many is a prediction. A state's shares are as the DFT code divides it among the atoms, and another division would give other shares.", "zero_of_the_shifts": "The blank only adds HfO₂ to HfO₂, which should shift nothing, yet its vacuum step lies 0.21 ± 0.05 V from that of the stack with no layer, for an unknown cause. So the zero of these shifts is unsure by about that much, and those from the blank were mostly more negative than the measured ones.", "threshold_shift_of_all_cells_V": {"mean": -0.264, "standard_error": 0.068, "cells": 128, "mean_from_the_stack_with_no_layer": -0.051}, "r2SCAN": {"vacuum_step_hafnia_less_silica_eV": -1.563, "slab_gap_eV": 3.969, "highest_filled_state_shares": {"Si": 0.0, "O": 0.94, "Hf": 0.05, "Ta": 0.0}, "lowest_empty_state_shares": {"Si": 0.02, "O": 0.34, "Hf": 0.03, "Ta": 0.61}, "threshold_shift_V": 0.496, "largest_force_left_eV_per_angstrom": 0.119, "dopants": {"Ta": {"effective_coordination_number": 4.69, "oxygen_bond_angstrom": 1.926, "share_of_its_oxygens_on_Si": 0.5, "share_of_its_oxygens_on_Hf": 0.38}}, "Si_O_Si_bridges": 39, "oxygens_on_one_Si": 18, "O_O_bonds": 0}, "structure_from_the_learned_potentials": {"cell_angstrom": [10.5, 10.5, 28.0], "elements": "Si Si Si O O Si O Si O O O O O Si O Si O Si O O O Si O O Si O O O O O Si Si Si O Si Si O Si O O O O Si O Si O O O O O Si Si O O O Si Si O O O Si O O Si O O O O O O O O Hf O O O Hf O O O O O O O O O O O Hf Hf O O O O Hf O Hf Hf Hf Hf Hf O O O O Hf O Hf O Hf Hf O O O O Hf O O Hf O Hf Hf Hf O O Hf Hf O Hf Hf O O O O Hf O O O O O O O O O O O Ta Ta O O O O O Ta O Ta O O", "tags": "10000010011110101010001000001111110011000001101000111111111011110110100012221221221222211111122111212121121212221121112221122111221221211122122111111111111111", "positions_angstrom": [[4.317, 7.863, 11.207], [4.351, 6.326, 8.734], [2.448, 8.462, 7.885], [2.838, 4.144, 6.045], [7.627, 9.33, 5.187], [5.653, 1.527, 7.634], [5.205, 0.71, 8.938], [7.677, 0.293, 5.881], [6.146, 0.677, 6.315], [0.814, 5.865, 9.968], [9.314, 9.442, 12.803], [3.875, 6.6, 10.261], [6.677, 9.67, 13.471], [7.079, 5.138, 5.987], [1.488, 0.376, 14.353], [1.261, 4.443, 6.294], [10.382, 3.447, 10.223], [0.442, 7.311, 6.235], [4.248, 9.346, 10.595], [1.574, 8.473, 6.501], [0.241, 3.421, 5.493], [9.214, 2.897, 5.81], [8.192, 7.073, 12.406], [8.537, 1.519, 5.151], [8.112, 7.9, 5.817], [5.745, 7.101, 8.575], [7.882, 7.853, 7.438], [10.353, 6.924, 7.686], [6.453, 5.136, 11.708], [2.449, 3.715, 10.006], [0.286, 7.258, 9.337], [9.571, 7.909, 12.214], [7.073, 6.583, 11.386], [0.062, 7.026, 13.173], [7.291, 6.694, 8.427], [4.309, 4.074, 6.723], [5.66, 9.72, 16.876], [8.822, 7.952, 16.646], [3.362, 9.729, 8.233], [4.557, 2.524, 7.035], [8.149, 4.062, 5.426], [8.451, 0.153, 7.299], [8.473, 1.536, 8.168], [9.968, 7.927, 10.615], [3.908, 10.48, 9.53], [7.405, 5.312, 7.579], [1.444, 8.369, 9.151], [3.285, 7.091, 7.799], [7.002, 2.208, 8.237], [9.685, 7.836, 5.383], [3.7, 2.607, 16.529], [9.291, 2.4, 10.781], [7.824, 6.528, 9.922], [3.352, 7.924, 12.492], [9.792, 1.731, 12.2], [3.042, 2.516, 10.925], [4.184, 4.47, 14.463], [9.075, 1.253, 9.644], [2.214, 2.408, 12.292], [4.376, 4.826, 8.158], [3.439, 7.211, 13.942], [5.875, 7.64, 11.53], [4.67, 2.794, 11.152], [1.03, 4.33, 9.516], [0.984, 4.418, 7.914], [2.925, 1.099, 10.139], [3.296, 3.201, 15.04], [9.368, 2.627, 7.408], [9.083, 5.306, 15.221], [7.318, 6.586, 5.252], [1.026, 5.926, 5.657], [5.529, 4.662, 5.798], [6.811, 9.655, 18.779], [3.801, 6.409, 21.027], [6.288, 1.163, 22.786], [3.801, 9.909, 21.029], [6.531, 2.799, 18.515], [6.33, 6.41, 20.829], [1.083, 6.405, 20.85], [0.136, 4.572, 19.075], [6.287, 4.661, 22.784], [3.488, 1.155, 22.847], [5.349, 4.561, 19.245], [8.728, 8.157, 22.849], [1.042, 4.656, 22.806], [6.288, 8.166, 22.779], [9.057, 2.902, 21.035], [7.625, 0.161, 15.395], [3.952, 10.299, 18.092], [0.843, 10.003, 18.689], [2.33, 0.896, 18.865], [0.74, 4.167, 14.116], [7.878, 2.908, 16.754], [6.33, 9.916, 20.825], [2.339, 6.406, 22.43], [8.496, 9.347, 17.42], [0.947, 6.372, 18.56], [8.9, 1.088, 16.777], [10.175, 1.154, 21.33], [1.317, 9.353, 15.572], [7.58, 9.907, 22.414], [2.3, 9.182, 17.368], [1.084, 9.907, 20.849], [0.187, 0.009, 16.82], [5.148, 3.189, 17.051], [2.339, 2.905, 22.429], [10.208, 8.027, 15.784], [10.172, 4.654, 21.332], [7.935, 4.394, 18.738], [7.58, 6.407, 22.416], [2.339, 9.906, 22.43], [9.057, 9.905, 21.033], [0.184, 8.143, 19.143], [3.654, 1.024, 16.484], [6.332, 2.905, 20.827], [1.17, 2.676, 18.707], [5.858, 6.621, 17.635], [10.292, 1.164, 19.21], [7.58, 2.904, 22.416], [3.488, 8.156, 22.846], [4.919, 4.659, 21.31], [4.361, 5.337, 17.671], [7.183, 6.287, 18.966], [1.085, 2.901, 20.848], [3.803, 2.908, 21.031], [9.224, 4.4, 17.107], [0.793, 2.117, 13.632], [4.713, 7.982, 14.682], [4.918, 8.16, 21.308], [4.92, 1.159, 21.31], [7.043, 1.73, 12.919], [1.044, 8.158, 22.807], [8.726, 4.654, 22.848], [7.709, 8.104, 19.496], [10.173, 8.157, 21.332], [10.412, 2.74, 17.122], [5.157, 1.131, 19.112], [2.108, 7.5, 14.837], [1.044, 1.158, 22.807], [8.73, 1.153, 22.848], [2.74, 3.404, 17.63], [9.058, 6.406, 21.037], [3.486, 4.658, 22.845], [7.641, 1.05, 18.451], [7.863, 3.128, 10.979], [9.506, 1.449, 14.676], [0.266, 5.863, 14.738], [8.254, 0.434, 13.546], [3.476, 5.61, 13.525], [4.494, 5.391, 15.724], [0.682, 5.607, 16.65], [4.925, 8.78, 19.123], [5.425, 3.769, 13.698], [6.245, 3.281, 12.047], [2.832, 6.336, 18.387], [6.239, 9.017, 15.171], [8.859, 6.594, 17.598], [7.579, 7.79, 15.563]]}, "structure_after_r2SCAN": {"cell_angstrom": [10.5, 10.5, 28.0], "elements": "Si Si Si O O Si O Si O O O O O Si O Si O Si O O O Si O O Si O O O O O Si Si Si O Si Si O Si O O O O Si O Si O O O O O Si Si O O O Si Si O O O Si O O Si O O O O O O O O Hf O O O Hf O O O O O O O O O O O Hf Hf O O O O Hf O Hf Hf Hf Hf Hf O O O O Hf O Hf O Hf Hf O O O O Hf O O Hf O Hf Hf Hf O O Hf Hf O Hf Hf O O O O Hf O O O O O O O O O O O Ta Ta O O O O O Ta O Ta O O", "tags": "10000010011110101010001000001111110011000001101000111111111011110110100012221221221222211111122111212121121212221121112221122111221221211122122111111111111111", "positions_angstrom": [[4.385, 7.852, 11.192], [4.351, 6.326, 8.734], [2.448, 8.462, 7.885], [2.838, 4.144, 6.045], [7.627, 9.33, 5.187], [5.653, 1.527, 7.634], [5.26, 0.655, 8.919], [7.677, 0.293, 5.881], [6.146, 0.677, 6.315], [0.862, 5.839, 9.963], [9.436, 9.312, 12.792], [3.893, 6.601, 10.261], [6.81, 9.585, 13.407], [7.079, 5.138, 5.987], [1.649, 0.218, 14.256], [1.261, 4.443, 6.294], [10.549, 3.347, 10.218], [0.442, 7.311, 6.235], [4.267, 9.343, 10.603], [1.574, 8.473, 6.501], [0.241, 3.421, 5.493], [9.214, 2.897, 5.81], [8.25, 6.958, 12.398], [8.537, 1.519, 5.151], [8.112, 7.9, 5.817], [5.745, 7.101, 8.575], [7.882, 7.853, 7.438], [10.353, 6.924, 7.686], [6.442, 5.099, 11.614], [2.568, 3.747, 9.996], [0.312, 7.222, 9.322], [9.644, 7.778, 12.201], [7.119, 6.534, 11.355], [0.166, 6.877, 13.106], [7.291, 6.694, 8.427], [4.309, 4.074, 6.723], [5.891, 9.583, 16.799], [9.039, 7.803, 16.549], [3.362, 9.729, 8.233], [4.557, 2.524, 7.035], [8.149, 4.062, 5.426], [8.451, 0.153, 7.299], [8.473, 1.536, 8.168], [9.982, 7.857, 10.597], [3.946, 10.462, 9.515], [7.405, 5.312, 7.579], [1.452, 8.352, 9.152], [3.285, 7.091, 7.799], [7.002, 2.208, 8.237], [9.685, 7.836, 5.383], [3.948, 2.456, 16.421], [9.412, 2.362, 10.777], [7.864, 6.504, 9.896], [3.471, 7.865, 12.511], [9.924, 1.603, 12.143], [3.147, 2.515, 10.88], [4.425, 4.356, 14.396], [9.068, 1.248, 9.641], [2.337, 2.343, 12.245], [4.376, 4.826, 8.158], [3.639, 7.059, 13.902], [5.953, 7.631, 11.476], [4.774, 2.745, 11.142], [1.124, 4.313, 9.512], [0.984, 4.418, 7.914], [2.984, 1.124, 10.062], [3.572, 3.054, 14.93], [9.368, 2.627, 7.408], [9.293, 5.135, 15.142], [7.318, 6.586, 5.252], [1.026, 5.926, 5.657], [5.529, 4.662, 5.798], [7.044, 9.5, 18.693], [4.056, 6.237, 20.933], [6.543, 0.99, 22.692], [4.056, 9.736, 20.935], [6.771, 2.642, 18.423], [6.585, 6.237, 20.736], [1.338, 6.233, 20.756], [0.382, 4.402, 18.986], [6.542, 4.488, 22.69], [3.743, 0.983, 22.753], [5.589, 4.383, 19.157], [8.983, 7.984, 22.756], [1.297, 4.483, 22.713], [6.543, 7.993, 22.686], [9.312, 2.73, 20.941], [7.821, 0.013, 15.323], [4.181, 10.141, 17.992], [1.072, 9.834, 18.589], [2.564, 0.728, 18.763], [0.95, 4.008, 14.054], [8.092, 2.747, 16.679], [6.585, 9.744, 20.732], [2.594, 6.234, 22.336], [8.736, 9.195, 17.336], [1.186, 6.202, 18.468], [9.122, 0.928, 16.695], [10.43, 0.981, 21.236], [1.526, 9.195, 15.481], [7.836, 9.735, 22.32], [2.525, 9.014, 17.272], [1.339, 9.735, 20.755], [0.421, -0.142, 16.72], [5.382, 3.056, 16.957], [2.594, 2.732, 22.336], [10.429, 7.873, 15.703], [10.427, 4.481, 21.238], [8.182, 4.231, 18.664], [7.835, 6.234, 22.323], [2.594, 9.734, 22.336], [9.312, 9.732, 20.939], [0.428, 7.971, 19.055], [3.914, 0.87, 16.381], [6.587, 2.733, 20.733], [1.402, 2.513, 18.61], [6.11, 6.46, 17.558], [10.539, 0.997, 19.114], [7.835, 2.731, 22.322], [3.743, 7.984, 22.752], [5.174, 4.486, 21.217], [4.607, 5.194, 17.602], [7.44, 6.132, 18.88], [1.34, 2.728, 20.754], [4.058, 2.735, 20.937], [9.447, 4.233, 17.015], [0.934, 1.961, 13.568], [4.911, 7.826, 14.637], [5.173, 7.988, 21.214], [5.175, 0.986, 21.216], [7.187, 1.616, 12.776], [1.298, 7.985, 22.713], [8.981, 4.481, 22.754], [7.941, 7.949, 19.411], [10.428, 7.984, 21.238], [10.631, 2.574, 17.028], [5.399, 0.961, 19.017], [2.289, 7.289, 14.786], [1.299, 0.986, 22.713], [8.985, 0.98, 22.755], [2.958, 3.218, 17.513], [9.313, 6.233, 20.944], [3.742, 4.485, 22.751], [7.884, 0.896, 18.386], [8.07, 3.223, 11.039], [9.657, 1.341, 14.609], [0.473, 5.706, 14.657], [8.391, 0.336, 13.463], [3.736, 5.478, 13.421], [4.648, 5.291, 15.661], [0.897, 5.447, 16.564], [5.163, 8.618, 19.028], [5.748, 3.708, 13.716], [6.38, 3.231, 11.998], [3.066, 6.147, 18.329], [6.447, 8.873, 15.1], [9.079, 6.446, 17.502], [7.804, 7.656, 15.462]]}, "run_times": ["melt and quench of 2 cells with the learned potential PET-MAD, 64 runs (158 atoms): 1,997 to 5,531 s each on 4 vCPUs (AMD EPYC, Intel Xeon).", "r²SCAN relaxation, 128 runs (158 atoms): 118 to 1,079 s each on 16 vCPUs (AMD EPYC, Intel Xeon).", "HSE06 single point, 4 runs (158 atoms): 459 to 984 s each on 16 vCPUs (AMD EPYC, Intel Xeon)."]}